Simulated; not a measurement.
{"formula": "Ba5Eu8Zn4O21", "space_group": "I4/m", "property": "Mössbauer parameters", "of": {"nucleus": "151Eu"}, "method": {"name": "r²SCAN", "program": "dft", "known_error": "In our tests its isomer shifts missed 26 measured ones by 1.3 mm/s on average, of a range of 14."}, "notes": ["The parameters are for atoms at rest. Velocities are for the γ ray of 21.54 keV. The coupling is eQVzz, for the ground level's tabulated quadrupole moment Q of +903 mb (Stone, IAEA, INDC(NDS)-0833, 2021). A site's number counts its element's sites in the structure's order.", "The isomer shift is against EuF₃, from the density at the nucleus by a straight line that is fitted to the measured shifts of 26 sites. It spreads the shifts of Eu(II) about half as widely again as they are measured. For Eu(III) it has held only in oxides and a fluoride. Beside Cl and Br, r²SCAN left that ion partly divalent, and its shift 4 mm/s too low. We haven't compared this nucleus's calculated couplings with measured ones.", "Spin–orbit coupling is left out, which can move the gradients at and beside Eu. In our tests it moved some heavy elements' by next to nothing, and Bi's in Bi₂Se₃ by over half.", "The gradients are those of the magnetic state, whose order, uneven filling of the orbitals or slight distortion can give a site a gradient or an asymmetry that the structure's symmetry forbids.", "The line was fitted to shifts from −13.6 to +0.8 mm/s, so one outside that range may be further off.", "The remaining notes are on the crystal's structure and ground state.", "r²SCAN puts Eu's filled 4f levels too high, which narrows the gap of a compound of divalent Eu or closes it, and its volume can be 5% too small. It also binds trivalent Eu too weakly, by about 0.6 eV for each Eu atom beyond its usual error, in our test against measurement.", "Beside the open 4f shell of trivalent Ce, Eu or Yb, the gap in r²SCAN usually opens at the 4f levels, and was 4 to 8 times too narrow in our tests on five oxides.", "r²SCAN can choose the wrong magnetic order, or give one to a crystal that really has none."], "caution": "The crystal's structure or ground state is in some doubt; see the notes after the results.", "values": {"sites": {"Eu1": {"isomer_shift_mm_per_s": 1.3, "quadrupole_coupling_mm_per_s": null}, "Eu2": {"isomer_shift_mm_per_s": 1.9, "quadrupole_coupling_mm_per_s": null}}, "mean_isomer_shift_mm_per_s": 1.6}, "structure": {"cell": {"a": 13.973, "c": 5.773}, "sites": [["Ba", "2a", 0, 0, 0], ["Ba", "8h", 0.1381, 0.4683, 0], ["Eu", "8h", 0.1657, 0.7504, 0], ["Eu", "8h", 0.3572, 0.5886, 0], ["Zn", "8h", 0.0424, 0.2533, 0], ["O", "2b", 0, 0, 0.5], ["O", "8h", 0.0319, 0.6258, 0], ["O", "16i", 0.0455, 0.8207, 0.2463], ["O", "16i", 0.1463, 0.2605, 0.2444]], "relaxed_in": "r²SCAN", "starting_structure": "a measured one from the Crystallography Open Database"}, "ground_state": {"method": "r²SCAN", "program": "dft", "energy_above_hull_meV_per_atom": 0, "magnetic_order": "ferromagnetic"}, "notes_on_the_results": {"notes": ["At Eu1 the calculation gives a quadrupole coupling eQVzz of +3.22 mm/s, from Vzz = +2.56 at right angles to c (towards a neighbouring O) and η = 0.83, with Vzz in 10²¹ V/m².", "At Eu2 the calculation gives a quadrupole coupling eQVzz of −12.34 mm/s, from Vzz = −9.82 at right angles to c and η = 0.96, with Vzz in 10²¹ V/m².", "No quadrupole coupling is given as a value, since the f shell isn't half full, and this calculation can't be relied on for which of its orbitals are filled.", "No hyperfine field is given, since in our tests at Eu and Gd its contact part was 3 to 8 times the whole measured field.", "The remaining notes are on the crystal's structure and ground state.", "Its Eu has a moment of about 6 μB, which marks it as trivalent, or nearly so. The real trivalent ion has no moment in its ground state, since its orbital moment, which is left out here, cancels its spin. r²SCAN also puts its one empty majority-spin 4f level at or just above the Fermi level, which closes any real gap or makes it far too narrow."]}, "run_times": {"this_property": ["r²SCAN single point with electric field gradients (38 atoms, 81 k-points, spin-polarised): 2.6 min on 16 vCPUs (AMD EPYC)."]}}